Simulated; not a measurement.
{"material": "amorphous La₃₉Al₃₁Hf₃₀ oxide", "family": "amorphous high-κ oxides", "design": {"base": "La", "second": "Hf", "second_percent": 30, "third": "Al", "third_percent": 31, "fourth": null, "fourth_percent": 0, "nitrogen": 0}, "nominal_atomic_percent": {"Al": 11.7, "Hf": 11.32, "La": 14.72, "O": 62.26}, "method": "One cell of this glass, which learned potentials quenched from the melt and DFT then relaxed. One cell's values scatter about the glass's. Springs kept the hot anions from pairing. So fast a quench leaves more disorder than a real glass has, and the composition may really crystallise or unmix. VASP then calculated the cells in r²SCAN+rVV10 at one k-point, without spin. A cell counts as relaxed if no force is over 0.15 eV/Å. A learned potential proposes how the ions follow a strain or a field, and directions in which it slides are pinned. That can leave one cell's modulus a fifth too high. The moduli are Voigt's averages, an upper bound. Neighbours are counted within 1.32 times the cation's usual distance to its three nearest anions, and their means are over the cations. The mean bond length averages each kind of bond's median. The formation energy is from the elements' crystals and molecules, whose runs had their own cutoff and k-meshes, with no correction. The electrons' responses are plain r²SCAN's. The spectrum is of independent electrons on a finer mesh, with the empty bands raised by HSE06's shift. Tauc's line is fitted where α is 30,000 to 200,000 per cm, and no gap is given where it ends well below the cells' lowest transitions. The index is at 633 nm, from ε∞ in a finite field, with that spectrum's dispersion.", "check_against_measurements": {"summary": "Against measurements on dense films and bulk glasses of oxides and oxynitrides, this method's mean error, and its root-mean-square error in a change, were: density 1% low and 5% (45 cases); Young's modulus 18% low and 21% (29 cases); index 1% high and 3% (34 cases); dielectric constant κ 3% low and 37% (76 cases); Tauc gap 13% low and 23% (31 cases, and 1 with no value). Over amorphous materials of all sorts, they were 1% high and 2% for 50 bond lengths, and 1% high and 13% for 53 coordination numbers. No formation energy or thermal conductivity was compared.", "properties": {"density": {"bar": "met", "least_change_taken_as_resolved": "12%"}, "Young's modulus": {"bar": "missed, with an error in a change of 21% (23% among films), against a bar of 11% and 64% for predicting no change", "least_change_taken_as_resolved": "26%"}, "refractive index": {"bar": "missed, with an error in a change of 4.1% among films, against a bar of 3.5% and 19% for predicting no change", "least_change_taken_as_resolved": "7%"}, "dielectric constant κ": {"bar": "missed, with an error in a change of 37% (45% among films), against a bar of 15% and 90% for predicting no change", "least_change_taken_as_resolved": "57%"}, "Tauc gap": {"bar": "missed, with an error in a change of 23%, against a bar of 9% and 39% for predicting no change", "least_change_taken_as_resolved": "26%"}, "mean bond length": {"bar": "missed, with an error in a change of 2.7% among films, against a bar of 2% and 22% for predicting no change", "least_change_taken_as_resolved": "4%"}, "mean coordination number": {"bar": "missed, with an error in a change of 13% (15% among films), against a bar of 10% and 69% for predicting no change", "least_change_taken_as_resolved": "17%"}}}, "known_limit": "In the comparison with measurements, five of nine films with much La or Zr had a calculated κ of 1.6 to 1.8 times the measured one, though two of LaLuO₃ had a third too little. So a rise in κ that comes from adding either may not be real.", "atoms_in_the_cell": {"Al": 12, "Hf": 11, "La": 14, "O": 61}, "density_g_per_cm3": 6.471, "youngs_modulus_gpa": 101.063, "mean_coordination": 6.0, "mean_bond_length_angstrom": 2.211, "formation_energy_ev_per_atom": -3.598, "bulk_modulus_gpa": 99.489, "shear_modulus_gpa": 37.974, "failures": [], "structure_from_the_learned_potential": {"cubic_cell_side_angstrom": 11.022, "positions_angstrom": {"Al": [[7.28, 6.81, 3.527], [5.58, 5.425, 1.518], [2.656, 8.305, 4.311], [7.135, 2.696, 1.462], [4.912, 10.151, 4.586], [7.042, 5.709, 6.6], [10.227, 1.159, 6.836], [3.051, 8.702, 8.211], [1.849, 7.311, 10.344], [4.865, 7.034, 5.911], [5.073, 10.934, 8.905], [10.803, 9.613, 7.83]], "Hf": [[5.259, 6.729, 9.066], [2.104, 4.461, 10.034], [2.262, 6.169, 2.523], [4.306, 1.283, 0.367], [1.765, 2.938, 1.703], [2.468, 11.01, 2.825], [10.854, 10.132, 4.799], [0.639, 2.919, 4.695], [7.384, 10.276, 3.096], [9.341, 4.043, 6.844], [9.815, 4.9, 1.696]], "La": [[10.421, 6.644, 4.792], [4.396, 3.746, 4.161], [7.888, 8.903, 6.488], [2.894, 1.194, 6.859], [5.433, 3.422, 9.054], [4.95, 8.627, 0.946], [9.836, 6.663, 9.27], [10.312, 2.503, 9.834], [2.254, 5.289, 6.871], [10.036, 8.37, 1.653], [1.129, 10.529, 10.597], [9.965, 1.206, 2.002], [7.834, 10.163, 10.118], [7.121, 1.508, 6.321]], "O": [[5.33, 10.012, 2.858], [4.297, 8.508, 5.028], [1.36, 9.045, 8.375], [9.332, 8.957, 8.597], [9.736, 0.227, 10.882], [6.499, 5.294, 8.299], [6.668, 11.021, 8.157], [9.807, 2.477, 5.537], [3.193, 10.618, 0.919], [0.673, 0.95, 5.74], [0.525, 4.18, 0.418], [3.202, 3.179, 0.158], [3.806, 0.459, 4.679], [1.334, 3.254, 8.691], [0.037, 0.333, 8.251], [10.67, 8.74, 6.264], [2.932, 8.116, 2.576], [7.44, 3.964, 6.22], [2.424, 3.135, 5.686], [4.199, 5.387, 5.706], [2.061, 4.176, 3.325], [1.872, 9.846, 4.493], [6.411, 6.284, 4.969], [3.395, 8.099, 9.886], [1.909, 6.778, 4.681], [8.738, 5.836, 3.192], [5.063, 2.266, 6.953], [5.378, 5.652, 10.811], [9.31, 6.351, 0.396], [7.915, 8.401, 4.042], [4.132, 5.395, 2.541], [8.759, 3.217, 0.883], [1.215, 1.519, 3.23], [3.948, 10.136, 7.838], [6.302, 8.169, 9.866], [6.068, 2.25, 0.12], [3.708, 4.931, 8.828], [1.217, 6.177, 9.125], [6.174, 7.395, 7.117], [0.48, 8.256, 10.86], [7.777, 9.441, 1.351], [0.708, 10.342, 1.953], [6.297, 6.937, 2.097], [6.3, 3.99, 2.262], [9.344, 10.716, 3.591], [9.032, 2.141, 7.83], [0.908, 1.612, 0.477], [3.513, 1.798, 2.229], [2.405, 6.133, 0.492], [4.008, 1.317, 9.353], [3.685, 7.302, 7.39], [0.078, 4.633, 5.868], [7.438, 1.231, 2.43], [9.698, 4.488, 8.742], [10.663, 3.4, 2.902], [10.806, 8.499, 3.694], [9.262, 10.833, 6.257], [6.546, 10.503, 5.146], [0.226, 6.205, 2.411], [5.448, 10.639, 10.632], [8.789, 6.2, 6.706]]}}, "structure_relaxed_by_dft": {"cubic_cell_side_angstrom": 11.015, "positions_angstrom": {"Al": [[7.283, 6.8, 3.516], [5.561, 5.377, 1.525], [2.678, 8.297, 4.302], [7.147, 2.687, 1.453], [4.905, 10.175, 4.609], [7.029, 5.708, 6.626], [10.224, 1.172, 6.82], [3.006, 8.703, 8.193], [1.839, 7.294, 10.348], [4.869, 7.049, 5.911], [5.046, 10.932, 8.902], [10.746, 9.642, 7.783]], "Hf": [[5.236, 6.726, 9.066], [2.114, 4.467, 10.018], [2.27, 6.152, 2.534], [4.3, 1.305, 0.369], [1.76, 2.951, 1.692], [2.494, 0.016, 2.845], [10.872, 10.105, 4.778], [0.634, 2.921, 4.681], [7.367, 10.276, 3.089], [9.333, 4.053, 6.84], [9.814, 4.889, 1.672]], "La": [[10.429, 6.629, 4.755], [4.358, 3.644, 4.156], [7.885, 8.838, 6.434], [2.864, 1.229, 6.919], [5.435, 3.434, 9.056], [4.965, 8.627, 0.954], [9.836, 6.665, 9.26], [10.333, 2.497, 9.815], [2.276, 5.285, 6.837], [9.986, 8.378, 1.654], [1.119, 10.498, 10.615], [9.971, 1.194, 2.013], [7.801, 10.146, 10.103], [7.105, 1.515, 6.33]], "O": [[5.299, 10.045, 2.876], [4.31, 8.523, 5.025], [1.319, 9.077, 8.355], [9.289, 8.948, 8.561], [9.745, 0.122, 10.922], [6.52, 5.302, 8.33], [6.645, 0.048, 8.169], [9.785, 2.476, 5.531], [3.179, 10.646, 0.931], [0.677, 0.955, 5.722], [0.516, 4.178, 0.386], [3.203, 3.176, 0.143], [3.82, 0.514, 4.697], [1.37, 3.244, 8.655], [0.044, 0.372, 8.253], [10.675, 8.694, 6.233], [2.972, 8.083, 2.571], [7.419, 3.968, 6.233], [2.423, 3.137, 5.675], [4.254, 5.381, 5.685], [2.008, 4.175, 3.343], [1.91, 9.843, 4.497], [6.463, 6.376, 5.012], [3.361, 8.103, 9.873], [1.938, 6.763, 4.674], [8.731, 5.814, 3.177], [5.05, 2.283, 6.935], [5.375, 5.629, 10.811], [9.291, 6.356, 0.392], [7.965, 8.39, 3.983], [4.09, 5.281, 2.495], [8.766, 3.196, 0.853], [1.235, 1.542, 3.225], [3.928, 10.129, 7.833], [6.269, 8.177, 9.884], [6.078, 2.252, 0.111], [3.718, 4.965, 8.822], [1.224, 6.182, 9.096], [6.152, 7.389, 7.164], [0.465, 8.231, 10.864], [7.69, 9.416, 1.341], [0.72, 10.356, 2.003], [6.237, 6.899, 2.133], [6.31, 3.959, 2.288], [9.329, 10.69, 3.605], [9.023, 2.147, 7.816], [0.902, 1.618, 0.476], [3.529, 1.839, 2.241], [2.395, 6.107, 0.49], [3.973, 1.319, 9.345], [3.663, 7.313, 7.364], [0.08, 4.632, 5.861], [7.442, 1.219, 2.42], [9.73, 4.485, 8.731], [10.649, 3.384, 2.877], [10.855, 8.483, 3.663], [9.322, 10.771, 6.3], [6.561, 10.489, 5.142], [0.231, 6.175, 2.397], [5.423, 10.651, 10.625], [8.788, 6.202, 6.714]]}}, "run_times": ["melt and quench on the learned potential PET-MAD-S 1.6 (with VASP's single points, to correct its pressure), 6 runs (98 to 101 atoms): 5,148 to 9,460 s each on 4 vCPUs (AMD EPYC).", "r²SCAN+rVV10 relaxation in VASP, 6 runs (98 to 101 atoms): 529 to 2,645 s each on 16 vCPUs (AMD EPYC).", "r²SCAN response to a field in VASP, 4 runs (98 to 101 atoms): 1,614 to 2,492 s each on 16 vCPUs (AMD EPYC, Intel Xeon).", "r²SCAN+rVV10 force constants in VASP, 4 runs (98 to 101 atoms): 1,047 to 2,842 s each on 16 vCPUs (AMD EPYC, Intel Xeon).", "r²SCAN+rVV10 elastic constants in VASP, 6 runs (98 to 101 atoms): 1,766 to 3,369 s each on 16 vCPUs (AMD EPYC).", "HSE06 levels in VASP, 4 runs (98 to 101 atoms): 410 to 474 s each on 16 vCPUs (AMD EPYC).", "r²SCAN optical spectrum in VASP, 4 runs (98 to 101 atoms): 899 to 1,871 s each on 16 vCPUs (AMD EPYC)."]}